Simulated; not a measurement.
{"formula": "NiRh2Ir", "space_group": "P4mm", "property": "electric field gradients and quadrupole couplings", "method": {"name": "r²SCAN", "program": "our DFT code", "known_error": "These runs use our DFT code's usual PAW data, as the ground state did."}, "notes": ["The gradients are for atoms at rest. Vzz is the tensor's principal value of largest size. A coupling is the size of eQVzz/h, for the isotope's tabulated quadrupole moment Q (Stone, IAEA, INDC(NDS)-0833, 2021). A site's number counts its element's sites in the structure's order.", "Spin–orbit coupling is left out, which can move the gradients at and beside Ir. In our tests it moved some heavy elements' by next to nothing, and Bi's in Bi₂Se₃ by over half.", "The gradients are those of the magnetic state, whose order, uneven filling of the orbitals or slight distortion can give a site a gradient or an asymmetry that the structure's symmetry forbids. Where it makes a site's atoms differ, the largest is given. An NQR line leaves out the hyperfine field of that order, which would split it."], "caution": "Some of these results are doubtful; see the notes after them.", "structure": {"cell": {"a": 2.683, "c": 7.273}, "sites": [["Ni", "1a", 0, 0, 0], ["Rh", "1a", 0, 0, 0.4978], ["Rh", "1b", 0.5, 0.5, 0.7609], ["Ir", "1b", 0.5, 0.5, 0.2377]], "relaxed_in": "r²SCAN", "starting_structure": "a calculated one from the Alexandria database"}, "values": {"sites": {"Ni": {"Vzz_1e21_V_per_m2": 2.19, "asymmetry": 0.0, "isotope": "61Ni", "quadrupole_coupling_size_MHz": 8.56, "highest_NQR_line_MHz": 4.28}, "Rh1": {"Vzz_1e21_V_per_m2": -1.48, "asymmetry": 0.0}, "Rh2": {"Vzz_1e21_V_per_m2": 0.75, "asymmetry": 0.0}, "Ir": {"Vzz_1e21_V_per_m2": 4.78, "asymmetry": 0.0, "Vzz_axis": "along c", "isotope": "191Ir", "quadrupole_coupling_size_MHz": 94.3, "highest_NQR_line_MHz": 47.1}}}, "ground_state": {"method": "r²SCAN", "program": "our DFT code", "energy_above_hull_meV_per_atom": 41, "magnetic_order": "ferromagnetic"}, "notes_on_the_results": {"notes": ["By Löwdin's projections in our DFT code, Ir's d orbitals hold 7.90 electrons, and dxy + dx²−y² − (dxz + dyz)/2 − dz² is −0.04, with z along the axis of Vzz. These counts move charge from anions to cations, so they compare only between sites with like neighbours, and to about 0.03 electron. A positive imbalance makes Vzz more positive, but uneven p orbitals, which aren't counted, often outweigh it.", "The gradient at Ir is less sure than the known error says.", "The gradient at Ni is less sure than the known error says. In our repeats of gradients over 0.3 × 10²¹ V/m² that passed our other checks, our DFT code's and VASP's sizes differed by over a quarter at 17 of 48 sites of Ni, against 4% of the sites of most other elements.", "At Ni, Rh1 and Rh2, a coarser mesh of k-points may change the gradient by up to a quarter, or by 0.04 × 10²¹ V/m² where it is small.", "The remaining notes are on the crystal's structure and ground state.", "DFT often gives a metal weak moments that the real one lacks, so this one's may not be real."]}, "run_times": {"this_property": ["Our DFT code, r²SCAN single point with electric field gradients (4 atoms, 18,502 k-points, spin-polarised): 1.8 min on 16 vCPUs (Intel Xeon).", "Our DFT code, r²SCAN single point with electric field gradients on a coarser k-mesh as a check (4 atoms, 7,200 k-points, spin-polarised): 3.1 min on 4 vCPUs (Intel Xeon).", "Our DFT code, r²SCAN single point (4 atoms, 3,888 k-points, spin-polarised): 3.7 min on 4 vCPUs (Intel Xeon).", "Together these used 56 vCPU-minutes."]}}